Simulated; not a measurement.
{"formula": "Ba3(BO3)(PO4)", "space_group": "P6_3mc", "property": "Seebeck coefficient against doping and temperature", "of": {"carriers": "electrons"}, "method": {"name": "Boltzmann equation at a constant relaxation time, on r²SCAN's bands with spin–orbit coupling", "program": "The DFT code and BoltzTraP2 26.3.1", "known_error": "In our only tests with gaps over 1 eV in r²SCAN, on three oxides and TiCoSb, whose gaps reach 2.2 eV, it fell short of all 14 measured coefficients, typically by a third. Our checks add no k-points between the lines that a note describes, so a value can occasionally be off by several times what they show, above all where many bands cross near an edge, as in a supercell."}, "notes": ["Each mass is that of one parabolic band with as many electrons and the same conductivity or Seebeck coefficient.", "The values without an axis are for grains of all orientations side by side.", "While one sign of carrier conducts, the coefficient depends on how the relaxation time changes with energy, and not on its length. The second set of values has scattering in proportion to the density of states, which in doped crystals missed measurements by more, nearly always falling short, and sometimes had the wrong sign.", "The highest power factor is sought among the dopings of 10¹⁷ to 10²¹ per cm³ that give the coefficient the carriers' own sign, and leave the Fermi level within 0.5 eV of the gap.", "Doping only moves the Fermi level in the static crystal's bands, which is crude at 10²¹ per cm³. Phonon drag and polarons are left out, and whether the crystal can be so doped or so heated isn't calculated.", "The remaining notes are on the crystal's structure and ground state.", "The gap in r²SCAN is typically 20 to 30% too narrow, by our tests."], "structure": {"cell": {"a": 5.521, "c": 14.723}, "sites": [["Ba", "2a", 0, 0, 0], ["Ba", "2b", "1/3", "2/3", 0.1213], ["Ba", "2b", "1/3", "2/3", 0.8374], ["B", "2b", "1/3", "2/3", 0.4787], ["P", "2a", 0, 0, 0.2231], ["O", "2a", 0, 0, 0.3276], ["O", "6c", 0.1511, 0.8489, 0.6866], ["O", "6c", 0.4786, 0.5214, 0.478]], "relaxed_in": "r²SCAN", "starting_structure": "a calculated one from the Materials Project"}, "values": {"net_doping_per_cm3": [1e+18, 1e+19, 1e+20, 1e+21], "seebeck_coefficient_microvolt_per_K": {"300 K": [-444, -251, -91, -16], "600 K": [-535, -338, -155, -36], "900 K": [-590, -392, -203, -56]}, "seebeck_coefficient_with_scattering_by_density_of_states_microvolt_per_K": {"300 K": [-395, -204, -57, 23], "600 K": [-481, -285, -105, 29], "900 K": [-532, -334, -145, 13]}, "seebeck_coefficient_by_axis_microvolt_per_K": {"a": {"300 K": [-445, -252, -93, -20], "600 K": [-538, -342, -160, -40], "900 K": [-595, -398, -208, -61]}, "c": {"300 K": [-442, -249, null, null], "600 K": [null, null, null, null], "900 K": [null, null, null, null]}}, "conductivity_over_relaxation_time_1e18_per_ohm_m_s": {"300 K": [0.04, 0.39, 3.7, 20], "600 K": [0.036, 0.36, 3.4, 17], "900 K": [0.03, 0.3, 2.8, 14]}, "conductivity_over_relaxation_time_by_axis_1e18_per_ohm_m_s": {"a": {"300 K": [0.042, 0.42, 4.0, 24], "600 K": [0.039, 0.39, 3.7, 21], "900 K": [0.033, 0.33, 3.1, 17]}, "c": {"300 K": [0.034, 0.34, null, null], "600 K": [null, null, null, null], "900 K": [null, null, null, null]}}, "fermi_level_above_the_conduction_band_bottom_eV": {"300 K": [-0.07, 0.0, 0.1, 0.39], "600 K": [-0.19, -0.07, 0.08, 0.36], "900 K": [-0.35, -0.17, 0.03, 0.31]}, "conductivity_mass_in_electron_masses": {"300 K": [0.71, 0.72, 0.77, 1.4], "600 K": [0.78, 0.78, 0.84, 1.6], "900 K": [0.93, 0.94, 1.0, 2.0]}, "seebeck_mass_in_electron_masses": {"300 K": [0.68, 0.68, 0.7, 0.54], "600 K": [0.69, 0.69, 0.69, 0.59], "900 K": [0.7, 0.7, 0.71, 0.63]}, "highest_power_factor_over_relaxation_time_1e10_W_per_m_K2_s": {"300 K": 3.3, "600 K": 8.1, "900 K": 12}, "doping_at_that_power_factor_per_cm3": {"300 K": 5e+19, "600 K": 1e+20, "900 K": 2e+20}, "seebeck_coefficient_at_that_power_factor_microvolt_per_K": {"300 K": -132, "600 K": -153, "900 K": -168}, "gap_of_these_bands_eV": 3.87}, "ground_state": {"method": "r²SCAN", "program": "dft", "energy_above_hull_meV_per_atom": 29, "magnetic_order": "none"}, "notes_on_the_results": {"notes": ["The bands have a gap of 3.87 eV, against a gap of 3.87 eV without spin–orbit coupling.", "The sums count the calculated bands' states within 1.2 eV of the band edges, with BoltzTraP2's limit on the Fermi function's argument (fd._FD_XMAX) set to 60. For the second set, our script finds the mean squared velocity at each energy in bins of 0.005 meV, on up to eight randomly shifted k-meshes.", "BoltzTraP2 interpolated the bands from 63 k-points that symmetry leaves distinct, and misses further points near the edges by about 1 meV. The crystal's lattice planes lie up to 14.7 Å apart, so each k-point near a band edge was put on a line of 12 across the zone, at right angles to those planes. As a check, the sums were repeated with lines of half as many, and with a Fourier series that is smoother from one line to the next, each time with other random shifts. That changes the given tables of Seebeck coefficients and conductivities by 5% or less, with a coefficient's size taken as at least 86 μV/K and at most 500. Any that it changes by over 5%, or doesn't give, is null, as is an axis's coefficient wherever its conductivity is. So is any mass or power factor that rests on one, or itself changes by over 10%, or whose best doping isn't settled."]}, "run_times": {"this_property": ["r²SCAN+SOC single point with band energies, 3 runs (24 atoms, 32 k-points): from 28 s (bands at 16 k-points) to 95 s (bands at 47 k-points) on 16 vCPUs, summing to 2.8 min.", "BoltzTraP2, band interpolation and Boltzmann transport, 3 runs (24 atoms, 28 bands): from 25 s (36 irreducible k-points) to 27 s (63 irreducible k-points) on 4 vCPUs (AMD EPYC), summing to 79 s.", "Together these used 50 vCPU-minutes."]}}